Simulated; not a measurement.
{"property": "adsorption energy", "adsorbate": "TiBr4", "adsorbate_name": "titanium tetrabromide", "adsorbate_formula": "Br4Ti", "surface": "bare cubic TaN(100), distorted", "series": ["Adsorption of compounds of Ti on bare cubic TaN(100), distorted, changing the ligands"], "definition": "The energy of the slab with one adsorbate, less those of the relaxed clean slab and the free adsorbate, so that a negative one means binding. It has no zero-point, thermal or spin–orbit term.", "method": "Plane-wave PAW DFT, with a dipole correction and Gaussian smearing of 0.2 eV, extrapolated to none. r²SCAN+rVV10 relaxed the slabs at a cutoff of 570 eV with a Γ-centred 3×3 mesh. rev-vdW-DF2 and vdW-DF2 each relaxed the lowest structure and its references again, with no search of its own (so a looser form may be lower in it) and with the slab scaled to its own lattice, at 510 eV (570 for vdW-DF2). The free adsorbate is in a box, at Γ with 0.01 eV of smearing. The DFT code's cutoffs are the middle of a smooth edge, and its single points have its search for lower electronic states. The slab's runs have no spin, and that with the adsorbate was tested for a magnetic state.", "slab": "The slab was cut from the bulk crystal, with 3 atomic layers. The lowest is held at the bulk's places. The best arrangements from annealing with the learned potential PET-MAD-S were at most 0.01 eV lower in DFT. Its cell has 48 Ta and 48 N, and one adsorbate on one side, which is 0.65 per nm².", "search": "The learned potential PET-MAD with D3 and another learned potential proposed poses from 208 starts and 48 further moves. DFT took a few steps in 3 trials, and went on to relax 2. The search was for the whole molecule, and didn't look for its reactions, whose products may lie much lower. Starts were put in contact, so a barrier may lie between the gas and a structure here.", "known_errors": "Against 5 measured energies of small molecules on RuO₂, IrO₂ and TiN, r²SCAN+rVV10 failed our check. It missed them by 0.47 eV on average (41% of their mean), mostly binding too strongly. The other methods' errors in the energies were 31% in rev-vdW-DF2, 17% in vdW-DF2 and 36% in RPBE. None of those adsorbates had Br or Ti. Against the RPA on its own structures, on Cu, Ru, Mo and TiN, r²SCAN+rVV10 bound molecules more strongly by 0.42 eV on average (44%, in 38 cases), and atoms and radicals by 0.45 eV (12%, in 17). rev-vdW-DF2 did so by 21% and 13%. In 70 random cases, two searches that were at least as thorough as this one differed by over 0.05 eV in five (by up to 1.2 eV, or about 50%), and in a sixth only one of them found a minimum with the molecule whole. So a lower structure is missed in a few per cent or more. In 25 cases, 1.3 to 2 times the area moved the energy by 0.02 eV on average (1%), and 0.19 at most. On ten metallic faces two more held layers moved CO's and O's energies by 0.06 eV on average (2%), and by 0.13 at most. ", "notes": ["Real cubic TaN has vacancies. This perfect, thin slab distorts, which lifts one top N in four and lowers the energy by about 0.17 eV for each top Ta. That pattern is this cell's, not a measured one, and an adsorbate can change it.", "The energies here count from a higher, metastable form."], "adsorption_energy_eV": {"r²SCAN+rVV10": -5.3, "rev-vdW-DF2": -4.67, "vdW-DF2": -3.54}, "agreement": "The 3 functionals agree on the sign. They span 1.76 eV, or 33% of r²SCAN+rVV10's value.", "log10_of_the_desorption_rate_per_s": {"about": "Only an estimate, which takes the binding energy for the barrier. Its prefactor of 1e16 per second is assumed, and could be off by two or three powers of ten. Each 0.1 eV of error in the energy is about another, and r²SCAN+rVV10 mostly binds too strongly, so the true rate is probably higher, and may lie outside the range. A reaction may come first.", "150 °C": {"r²SCAN+rVV10": -47, "range_over_the_functionals": [-47, -26]}, "300 °C": {"r²SCAN+rVV10": -31, "range_over_the_functionals": [-31, -15]}}, "in_r²SCAN+rVV10": {"geometry": {"about": "A bond here is a distance within 0.4 Å of the sum of two covalent radii, or 0.3 Å with H.", "binding": "Its Ti is bonded to 1 N and 2 Ta of the surface; 4 of its Br are each bonded to 1 Ta of the surface.", "bonds_to_the_surface": {"adsorbate Ti (which had bonds to 4 Br) to surface Ta (which had 5 N among its neighbours)": {"ang": [2.8, 2.8], "bond_index_ICOBI": [0.56, 0.56]}, "adsorbate Ti (which had bonds to 4 Br) to surface N (which had bonds to 5 Ta)": {"ang": [2.03], "bond_index_ICOBI": [0.57]}, "adsorbate Br (which had bonds to 1 Ti) to surface Ta (which had 5 N among its neighbours)": {"ang": [2.62, 2.62, 2.66, 2.66], "bond_index_ICOBI": [0.54, 0.54, 0.49, 0.49]}}, "height_of_its_lowest_Ti_over_the_outermost_N_ang": 1.57, "its_most_changed_bonds_free_and_adsorbed_ang": {"Br–Ti": [[2.32, 2.628], [2.321, 2.627], [2.32, 2.549], [2.321, 2.549]]}, "largest_move_in_the_slab_but_for_H_ang": {"N": 0.57}, "shortest_distance_to_its_periodic_images_ang": 8.81}, "parts_of_the_energy_eV": {"straining_the_slab": 1.37, "straining_the_adsorbate": 3.32, "joining_the_two_in_those_shapes": -9.99}, "rVV10's_term_within_the_whole_eV": -0.87, "bader_charges_e": {"net_on_the_adsorbate's_atoms": -0.97, "at_its_closest_bonds_before_and_after": {"adsorbate Ti (which had bonds to 4 Br)": [1.87, 1.52], "surface N (which had bonds to 5 Ta)": [-1.67, -1.88], "adsorbate Br (which had bonds to 1 Ti)": [-0.47, -0.61], "surface Ta (which had 5 N among its neighbours)": [1.82, 1.81]}}, "dipole_of_the_free_adsorbate_debye": 0.0, "work_function_clean_and_covered_eV": [3.35, 3.9], "d_band_centre_of_the_clean_site_from_the_fermi_level_eV": {"Ta": 0.56}, "vibrations": {"about": "Harmonic and unscaled. The slab is fixed but for atoms bonded to the adsorbate (unless 6.5 or more times as heavy as their partner), so some modes are partly the slab's. The zero-point change is with all of it fixed. The adsorbed list has only modes with over 12% of their kinetic energy on the adsorbate, so it may lack the Ti–N stretching against the surface, in which mostly the slab's lighter atom moves. Modes against the surface are rough, and those under 100 cm⁻¹ aren't listed.", "free_per_cm": [396, 395, 395, 232], "adsorbed_per_cm": [272, 264, 257, 187, 182, 175, 173, 144, 136, 136, 134, 131, 126, 124, 115, 110, 108, 104, 103, 101, 100], "change_of_zero_point_energy_on_adsorption_eV": 0.02}, "structure": {"about": "In Å, from the slab's nearest atom, with z along the outward normal.", "cell_ang": [[12.409, 0.0, 0.0], [0.0, 12.409, 0.0], [0.0, 0.0, 26.0]], "adsorbate": ["Ti -0.34 0.00 2.00", "Br -2.08 1.76 2.61", "Br 1.52 -1.77 2.55", "Br -2.08 -1.76 2.61", "Br 1.52 1.77 2.55"], "nearest_atoms_of_the_slab": ["N 0.00 0.00 0.00", "Ta -1.72 1.45 0.04", "Ta -1.72 -1.45 0.04", "Ta 1.42 -1.69 -0.11", "Ta 1.42 1.69 -0.11", "N 2.95 3.19 0.03", "N 2.95 -3.19 0.03", "N -3.32 3.13 -0.06", "N -3.32 -3.13 -0.06", "N -0.23 -3.13 0.09", "N -0.23 3.13 0.09", "N -3.40 0.00 -0.06", "N 2.98 0.00 -0.04"]}}, "as_the_other_functionals_relaxed_it": {"rev-vdW-DF2": {"lattice_longer_by_percent": 0.4, "binding": "Its Ti is bonded to 1 N of the surface; 4 of its Br are each bonded to 1 Ta of the surface.", "bond_from_its_Ti_to_N_ang": 2.01}, "vdW-DF2": {"lattice_longer_by_percent": 2.9, "bond_from_its_Ti_to_Ta_ang": 2.9}}, "orbital_levels_from_the_vacuum_eV": {"about": "An empty level within 1.2 eV of the vacuum is left out.", "r²SCAN+rVV10": {"free_adsorbate": {"highest_filled": -7.85, "lowest_empty": -4.44}}}, "runs_below": "They are those on the slab with its adsorbate, and any that ran out of memory. The references' had like inputs, and are left out with their warnings. The first steps were stopped after six on purpose, which the DFT code can call a failure.", "run_times": ["run in the DFT code that needed more memory, 10 runs: 126 to 946 s each on 8 vCPUs (AMD EPYC, Intel Xeon).", "relaxations with a learned potential, and not DFT (101 atoms): 42 s on one shared H100.", "search for poses with the learned potential PET-MAD-S 1.6.0 and D3 (101 atoms): 818 s on 16 vCPUs (AMD EPYC).", "r²SCAN+rVV10 first steps from several poses in the DFT code (101 atoms): 1,058 s on 16 vCPUs (AMD EPYC).", "r²SCAN+rVV10 relaxation, 2 runs (101 atoms): 249 to 2,176 s each on 16 vCPUs (Intel Xeon).", "r²SCAN+rVV10 forces at displaced structures, for vibrations, in the DFT code (101 atoms): 18,897 s on 16 vCPUs (Intel Xeon).", "r²SCAN+rVV10 single point (101 atoms): 2,171 s on 32 vCPUs (AMD EPYC).", "rev-vdW-DF2 relaxation (101 atoms): 937 s on 16 vCPUs (Intel Xeon).", "rev-vdW-DF2 single point (101 atoms): 201 s on 16 vCPUs (Intel Xeon).", "vdW-DF2 relaxation (101 atoms): 516 s on 16 vCPUs (AMD EPYC).", "vdW-DF2 single point (101 atoms): 321 s on 16 vCPUs (Intel Xeon)."]}